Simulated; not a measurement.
{"formula": "In3Sn2Bi2", "space_group": "Immm", "property": "electric field gradients and quadrupole couplings", "method": {"name": "r²SCAN+rVV10", "program": "dft", "known_error": "In our tests on 74 crystals, 83 quadrupole couplings of various elements lay typically 10% from the measured ones, and within 25% four times in five, though small ones can be far off."}, "notes": ["The gradients are for atoms at rest. Vzz is the tensor's principal value of largest size. A coupling is the size of eQVzz/h, for the isotope's tabulated quadrupole moment Q (Stone, IAEA, INDC(NDS)-0833, 2021, and for Bi arXiv:2503.19488). A site's number counts its element's sites in the structure's order. The gradients are calculated with harder PAW data than usual, which can change the gradients at elements other than Bi by about a tenth.", "Spin–orbit coupling is left out, which can move the gradients at and beside In, Sn and Bi. In our tests it moved some heavy elements' by next to nothing, and Bi's in Bi₂Se₃ by over half."], "caution": "Some of these results are doubtful; see the notes after them.", "values": {"sites": {"In1": {"Vzz_1e21_V_per_m2": 5.03, "asymmetry": 0.32, "isotope": "115In", "quadrupole_coupling_size_MHz": 94.0, "highest_NQR_line_MHz": 15.5}, "In2": {"Vzz_1e21_V_per_m2": 2.64, "asymmetry": 0.88, "isotope": "115In", "quadrupole_coupling_size_MHz": 49.3, "highest_NQR_line_MHz": 7.67}, "Sn": {"Vzz_1e21_V_per_m2": 4.55, "asymmetry": 0.04}, "Bi": {"Vzz_1e21_V_per_m2": -9.02, "asymmetry": 0.28, "Vzz_axis": "along c (towards a neighbouring In)", "isotope": "209Bi", "quadrupole_coupling_size_MHz": 92.1, "highest_NQR_line_MHz": 15.2}}}, "structure": {"cell": {"a": 3.278, "b": 5.383, "c": 22.522}, "sites": [["In", "2a", 0, 0, 0], ["In", "4j", 0.5, 0, 0.2934], ["Sn", "4i", 0, 0, 0.4327], ["Bi", "4j", 0.5, 0, 0.1476]], "relaxed_in": "r²SCAN+rVV10", "starting_structure": "a calculated one from the Alexandria database"}, "ground_state": {"method": "r²SCAN+rVV10", "program": "dft", "energy_above_hull_meV_per_atom": 111, "magnetic_order": "none"}, "notes_on_the_results": {"notes": ["By Löwdin's projections, Bi's p orbital along the axis of Vzz holds 1.03 electrons, and the two across it 0.99 each on average. These counts move charge from anions to cations, so they compare only between sites with like neighbours, and to about 0.03 electron. In our tests an imbalance of under 0.2 electron followed the gradient poorly.", "At In1, In2 and Sn, a coarser mesh of k-points may change the gradient by up to a quarter, or by 0.04 × 10²¹ V/m² where it is small.", "Where the asymmetry is near 1, Vzz's sign and axis say little."]}, "run_times": {"this_property": ["r²SCAN+rVV10 single point with electric field gradients, 2 runs (7 atoms, 800 eV cutoff): 30 s (960 k-points) and 55 s (1,875 k-points) on 16 vCPUs (AMD EPYC).", "r²SCAN+rVV10 single point (7 atoms, 405 k-points): 30 s on 4 vCPUs (AMD EPYC).", "Together these used 25 vCPU-minutes."]}}